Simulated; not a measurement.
{"material": "amorphous Sc₀.₇Ga₀.₃O₁.₅ on InGaAs₂", "family": "amorphous insulators on silicon, germanium and other cubic channels", "design": {"channel": "InGaAs2", "host": "Sc", "guest": "Ga", "share": 0.3, "nitrogen": 0}, "what": "one cell of amorphous Sc₀.₇Ga₀.₃O₁.₅", "formula": "Ga13Sc31O66", "method": "Quenched from the melt with the learned potential PET-MAD, which also gave the vibrations, and relaxed with its cell in r²SCAN (our DFT code). The gap with vibrations is from one snapshot, so its difference from the gap at rest is noisy. A gap is at Γ. It passes over one filled level for every 20 anions, and up to as many empty ones that are spread over fewer than ten atoms. Our DFT code is version 0.2.0, and VASP is version 6.6.1, in our patched build r10. PET-MAD gives forces in two ways, as the gradient of its energy and by a quicker direct prediction, which needn't agree with it. This cell was quenched with the gradient, and the glasses in the method's own check against measurements with the direct forces. The optical permittivity is from r²SCAN in VASP.", "check_against_measurements": {"summary": "This method failed its check, against internal photoemission from one group on 12 channels and photoemission from seven groups on silicon. Between channels, a change in the insulator's conduction edge over the channel's valence edge was 0.68 eV off (root mean square), where 0.5 was allowed and predicting no change gives 0.70. A change of insulator was 0.69 eV off for electrons, against 0.64, and 0.87 for holes, against 0.92. Without silica, both were about twice as far off as predicting no change. Against internal photoemission, the conduction edges of insulators other than silica lay 0.5 eV too low on silicon, on average, and 0.5 eV too high on germanium. Barriers for holes were 0.7 eV too high on average, and Al₂O₃'s and HfO₂'s on silicon 0.9 to 2.3 eV too high. Nine of the alloy channels weren't compared, SiGe among them. The channel's gap, which the barrier for electrons subtracts, is unchecked, as are the density, the permittivity and the bonds.", "properties": {}}, "caveats": ["By our own rule, a cell is partly crystallised if its cations' strongest Bragg peak is over half a perfect crystal's. Glassy ones have 0.15 to 0.4 of it, and some lie between.", "The hybrid's gaps of these glasses can miss those of real films by about 2 eV either way. Silica's is 9.9 eV against a measured 8.9 (Afanas'ev and Stesmans, 2000)."], "quench_ps": 14.7, "partly_crystallised": false, "density_g_cm3": 4.096, "optical_permittivity_zz": 3.932, "gap_ev": {"r2scan": 4.129, "hse06": 5.202, "dielectric_dependent_pbe0": 5.989, "dielectric_dependent_pbe0_with_vibrations": 5.747}, "cations": {"Ga": {"anions_around": 4.615, "median_bond_angstrom": 1.885}, "Sc": {"anions_around": 5.839, "median_bond_angstrom": 2.106}}, "largest_force_left_ev_angstrom": 0.043, "structure_from_learned_potential": {"lattice_angstrom": [[11.108, 0.0, 0.0], [0.0, 11.108, 0.0], [0.0, 0.0, 11.108]], "sites_fractional": [["Sc", 0.2475, 0.4486, 0.2906], ["O", 0.9925, 0.9771, 0.4237], ["O", 0.4655, 0.0089, 0.931], ["Sc", 0.9177, 0.548, 0.4134], ["Ga", 0.1446, 0.7371, 0.5599], ["Sc", 0.3623, 0.5023, 0.5298], ["O", 0.4767, 0.3318, 0.5611], ["Sc", 0.0353, 0.6312, 0.8759], ["Sc", 0.7394, 0.9378, 0.1013], ["O", 0.1872, 0.3219, 0.165], ["Ga", 0.8431, 0.2184, 0.6488], ["O", 0.319, 0.9666, 0.7071], ["Sc", 0.8875, 0.718, 0.6479], ["Ga", 0.8372, 0.0597, 0.3919], ["Sc", 0.3307, 0.2177, 0.5211], ["Ga", 0.4226, 0.8739, 0.6142], ["O", 0.9913, 0.2143, 0.5675], ["Sc", 0.5131, 0.0001, 0.34], ["Sc", 0.9233, 0.8307, 0.3501], ["O", 0.0331, 0.4249, 0.3398], ["O", 0.648, 0.3477, 0.3542], ["O", 0.7648, 0.0993, 0.5431], ["O", 0.6265, 0.51, 0.7684], ["Sc", 0.1729, 0.9753, 0.3584], ["O", 0.3675, 0.1419, 0.1435], ["O", 0.7649, 0.1315, 0.0878], ["Ga", 0.3051, 0.6276, 0.7505], ["O", 0.6244, 0.5525, 0.1136], ["O", 0.225, 0.6018, 0.6067], ["O", 0.0784, 0.7646, 0.7206], ["O", 0.7432, 0.5918, 0.3526], ["O", 0.819, 0.4321, 0.1624], ["O", 0.3711, 0.4649, 0.9933], ["Sc", 0.2811, 0.3808, 0.8524], ["Sc", 0.2866, 0.6227, 0.0135], ["Sc", 0.7244, 0.2523, 0.2263], ["O", 0.9481, 0.3458, 0.7448], ["O", 0.901, 0.2004, 0.3111], ["O", 0.5741, 0.7468, 0.9001], ["O", 0.876, 0.6221, 0.7977], ["Sc", 0.7137, 0.9256, 0.6044], ["O", 0.3388, 0.2295, 0.9384], ["O", 0.4383, 0.7131, 0.6722], ["O", 0.6676, 0.1096, 0.3318], ["Sc", 0.8982, 0.988, 0.8432], ["Sc", 0.805, 0.4651, 0.7267], ["O", 0.2958, 0.7446, 0.8695], ["O", 0.9429, 0.9625, 0.0219], ["Sc", 0.0617, 0.2535, 0.4113], ["O", 0.8578, 0.544, 0.5758], ["Ga", 0.0753, 0.6859, 0.1676], ["O", 0.3873, 0.4714, 0.7261], ["O", 0.6875, 0.7319, 0.6351], ["Ga", 0.5425, 0.377, 0.7095], ["O", 0.1122, 0.0615, 0.1818], ["O", 0.8514, 0.8894, 0.704], ["Sc", 0.3684, 0.7567, 0.3256], ["O", 0.1235, 0.2805, 0.8858], ["O", 0.9834, 0.2538, 0.0594], ["O", 0.471, 0.1134, 0.4705], ["O", 0.5587, 0.9479, 0.6999], ["O", 0.7144, 0.979, 0.9184], ["O", 0.9367, 0.6497, 0.2457], ["Ga", 0.702, 0.4291, 0.0354], ["O", 0.9872, 0.4932, 0.9874], ["O", 0.2748, 0.2239, 0.698], ["O", 0.5277, 0.5591, 0.4793], ["O", 0.5615, 0.922, 0.1527], ["O", 0.2491, 0.3671, 0.4567], ["Sc", 0.6323, 0.7068, 0.4541], ["Sc", 0.4216, 0.3121, 0.0946], ["Sc", 0.1918, 0.1817, 0.0548], ["Sc", 0.0196, 0.4126, 0.1486], ["O", 0.1895, 0.541, 0.8561], ["O", 0.0692, 0.0323, 0.7904], ["Ga", 0.7796, 0.6088, 0.1886], ["Sc", 0.4029, 0.1227, 0.8058], ["O", 0.301, 0.5998, 0.3746], ["Ga", 0.5828, 0.6688, 0.7502], ["O", 0.3708, 0.7456, 0.1219], ["Ga", 0.5754, 0.9079, 0.8624], ["O", 0.7666, 0.8475, 0.4468], ["O", 0.8279, 0.1455, 0.7993], ["O", 0.2217, 0.9724, 0.9894], ["Ga", 0.9615, 0.3429, 0.9128], ["Sc", 0.5566, 0.731, 0.1063], ["O", 0.5491, 0.2348, 0.8031], ["Sc", 0.0956, 0.1966, 0.7256], ["O", 0.0984, 0.8336, 0.2381], ["O", 0.7774, 0.359, 0.9079], ["Sc", 0.5604, 0.5009, 0.3109], ["O", 0.4185, 0.4099, 0.248], ["O", 0.8485, 0.9644, 0.2452], ["O", 0.6044, 0.297, 0.0754], ["O", 0.169, 0.5559, 0.1521], ["Sc", 0.3841, 0.9721, 0.0947], ["O", 0.5028, 0.857, 0.4644], ["O", 0.7145, 0.3238, 0.6274], ["O", 0.7452, 0.7573, 0.1193], ["Sc", 0.9381, 0.1057, 0.1497], ["Sc", 0.6174, 0.231, 0.4851], ["Ga", 0.0936, 0.9148, 0.0811], ["O", 0.0839, 0.7484, 0.0116], ["O", 0.9972, 0.7095, 0.4811], ["O", 0.3466, 0.9392, 0.2817], ["Sc", 0.197, 0.893, 0.8153], ["O", 0.244, 0.8405, 0.4782], ["O", 0.5375, 0.6959, 0.2865], ["O", 0.1961, 0.135, 0.4307], ["Sc", 0.6911, 0.1811, 0.9221]]}, "structure_after_r2scan": {"lattice_angstrom": [[11.139, 0.032, -0.1], [0.032, 11.049, 0.029], [-0.1, 0.029, 11.055]], "sites_fractional": [["Sc", 0.2499, 0.4468, 0.292], ["O", 0.9947, 0.9781, 0.4218], ["O", 0.4622, 0.0015, 0.9302], ["Sc", 0.9196, 0.5467, 0.4125], ["Ga", 0.1453, 0.7381, 0.563], ["Sc", 0.3658, 0.508, 0.531], ["O", 0.4763, 0.3366, 0.5616], ["Sc", 0.036, 0.6317, 0.874], ["Sc", 0.7374, 0.9354, 0.0991], ["O", 0.1943, 0.3151, 0.1624], ["Ga", 0.8427, 0.2212, 0.6507], ["O", 0.3157, 0.9675, 0.7075], ["Sc", 0.8842, 0.7246, 0.6422], ["Ga", 0.8357, 0.0583, 0.3945], ["Sc", 0.3312, 0.2217, 0.5252], ["Ga", 0.412, 0.8733, 0.6038], ["O", 0.9895, 0.2142, 0.5677], ["Sc", 0.5008, 0.0269, 0.3201], ["Sc", 0.925, 0.8296, 0.3489], ["O", 0.0344, 0.4214, 0.3373], ["O", 0.6541, 0.3497, 0.3553], ["O", 0.765, 0.1018, 0.5446], ["O", 0.6257, 0.5117, 0.7686], ["Sc", 0.1746, 0.9748, 0.36], ["O", 0.428, 0.1262, 0.1763], ["O", 0.7659, 0.1311, 0.0864], ["Ga", 0.3047, 0.626, 0.7522], ["O", 0.6255, 0.5509, 0.1132], ["O", 0.2223, 0.5994, 0.6081], ["O", 0.0779, 0.7688, 0.7211], ["O", 0.7464, 0.5936, 0.3502], ["O", 0.8221, 0.4306, 0.1599], ["O", 0.3701, 0.4595, 0.0001], ["Sc", 0.2842, 0.3789, 0.8581], ["Sc", 0.2863, 0.6199, 0.0157], ["Sc", 0.724, 0.2524, 0.226], ["O", 0.9439, 0.3491, 0.7421], ["O", 0.9007, 0.1986, 0.3114], ["O", 0.5727, 0.7458, 0.8969], ["O", 0.8777, 0.6261, 0.7928], ["Sc", 0.7045, 0.9286, 0.6012], ["O", 0.3323, 0.2176, 0.9551], ["O", 0.4325, 0.7115, 0.6678], ["O", 0.6689, 0.111, 0.3327], ["Sc", 0.8969, 0.9879, 0.8431], ["Sc", 0.8019, 0.471, 0.723], ["O", 0.2954, 0.7433, 0.8704], ["O", 0.9436, 0.9612, 0.0233], ["Sc", 0.0599, 0.2498, 0.4112], ["O", 0.8526, 0.5486, 0.5715], ["Ga", 0.0764, 0.6852, 0.1684], ["O", 0.3873, 0.4703, 0.7313], ["O", 0.6834, 0.7349, 0.6345], ["Ga", 0.542, 0.3773, 0.7121], ["O", 0.1127, 0.0636, 0.1815], ["O", 0.8455, 0.894, 0.7029], ["Sc", 0.377, 0.7584, 0.3252], ["O", 0.1206, 0.2854, 0.8841], ["O", 0.9846, 0.2508, 0.0568], ["O", 0.4699, 0.1198, 0.4694], ["O", 0.5516, 0.9496, 0.6957], ["O", 0.7114, 0.9802, 0.9159], ["O", 0.9392, 0.6477, 0.2449], ["Ga", 0.7001, 0.4291, 0.033], ["O", 0.9867, 0.4932, 0.9851], ["O", 0.2748, 0.2256, 0.704], ["O", 0.5308, 0.5632, 0.4798], ["O", 0.5633, 0.913, 0.1483], ["O", 0.2503, 0.3708, 0.4596], ["Sc", 0.6346, 0.7109, 0.4494], ["Sc", 0.4219, 0.3008, 0.106], ["Sc", 0.1712, 0.1851, 0.0424], ["Sc", 0.0204, 0.4119, 0.1472], ["O", 0.1908, 0.5389, 0.8578], ["O", 0.0682, 0.0357, 0.7947], ["Ga", 0.7819, 0.6069, 0.1862], ["Sc", 0.3984, 0.1192, 0.8094], ["O", 0.3036, 0.6015, 0.3726], ["Ga", 0.5786, 0.67, 0.7455], ["O", 0.3728, 0.7476, 0.1186], ["Ga", 0.5739, 0.9069, 0.8572], ["O", 0.7755, 0.8449, 0.4529], ["O", 0.829, 0.1483, 0.8022], ["O", 0.2214, 0.9745, 0.9918], ["Ga", 0.9555, 0.3439, 0.9103], ["Sc", 0.5586, 0.729, 0.1008], ["O", 0.5421, 0.2347, 0.8072], ["Sc", 0.0952, 0.1981, 0.7248], ["O", 0.0969, 0.8332, 0.2397], ["O", 0.7762, 0.3596, 0.9069], ["Sc", 0.5622, 0.5016, 0.3121], ["O", 0.4204, 0.4054, 0.2545], ["O", 0.8448, 0.9627, 0.2463], ["O", 0.6048, 0.298, 0.0739], ["O", 0.1683, 0.5531, 0.152], ["Sc", 0.3868, 0.9643, 0.093], ["O", 0.503, 0.8579, 0.459], ["O", 0.7107, 0.3241, 0.6303], ["O", 0.7487, 0.7545, 0.1132], ["Sc", 0.9358, 0.1015, 0.1529], ["Sc", 0.6168, 0.2336, 0.486], ["Ga", 0.0957, 0.9149, 0.0826], ["O", 0.0876, 0.7478, 0.0117], ["O", 0.0005, 0.7091, 0.481], ["O", 0.3373, 0.9344, 0.2769], ["Sc", 0.1967, 0.8935, 0.816], ["O", 0.251, 0.8427, 0.4894], ["O", 0.5407, 0.693, 0.2826], ["O", 0.1976, 0.1354, 0.4327], ["Sc", 0.6908, 0.1816, 0.9216]]}, "run_times": ["r²SCAN and HSE06 on the channel's crystal in our DFT code (8 atoms): 279 s on 16 vCPUs (AMD EPYC).", "melt and quench of the insulator on the channel with PET-MAD, 10 runs (250 atoms): 1,109 to 1,660 s each on 16 vCPUs (AMD EPYC).", "r²SCAN relaxation of the stack in our DFT code, 10 runs (250 atoms): 222 to 806 s each on 16 vCPUs (AMD EPYC, Intel Xeon).", "melt, quench and vibrations of the glass with PET-MAD, on its energy's gradient, 6 runs (110 atoms): 4,168 to 4,472 s each on 4 vCPUs (AMD EPYC).", "r²SCAN relaxation of the glass in our DFT code, 6 runs (110 atoms): 102 to 1,292 s each on 16 vCPUs (AMD EPYC, Intel Xeon).", "levels of the glass in our DFT code, once with HSE06 and twice with dielectric-dependent PBE0, 6 runs (110 atoms): 238 to 646 s each on 16 vCPUs (AMD EPYC, Intel Xeon)."]}